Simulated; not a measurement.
{"formula": "Ti2Au2In", "space_group": "P4/mbm", "property": "optical response and colour of a metal", "method": {"name": "r²SCAN", "program": "dft", "known_error": "In our tests on 21 metals, its reflectance near 633 nm missed the measured one by 4 percentage points in the median, but by 19 to 28 in copper, TiN and AuAl₂, and in an earlier test by 38 in VN."}, "notes": ["The spectrum is that of independent particles, without local fields or spin–orbit coupling. The free electrons' damping isn't calculated, but taken as 0.1 eV. The transitions between bands are smeared by 0.1 eV, and their lifetimes, which would smooth peaks and dips, are left out.", "A reflectance is a flat surface's at normal incidence, and the colour is that of its mirror reflection in daylight. They and ε are means over polarisations. The film is free-standing and has that mean ε, and the sunlight is AM1.5G. The sphere is far smaller than the wavelength, and a value for a range is a mean over photon energy.", "r²SCAN puts the filled d bands of Au too high, so any transitions from them begin too low, in a true metal by some tenths of an eV. These are the figures of the magnetic order that is given, and can change much with that order. The plasma energy and colour can be far off if the moments are false.", "The lowest plasmon is taken as the first energy at which ε₁ rises through zero with an ε₂ under 2, or under 5 if that zero is sharp. The strongest peak of energy loss can lie far higher. Over 8 eV ε₁ often grazes zero, so the plasmon can be many eV wide, and another zero could have counted. Its energy hasn't been tested against measurement.", "The remaining notes are on the crystal's structure and ground state.", "r²SCAN can give a metal moments that are too large, or that the real one lacks, and can choose the wrong order."], "values": {"unscreened_plasma_energy_of_free_electrons_eV": 2.59, "least_unscreened_plasma_energy_over_polarisations_eV": 1.97, "polarisation_of_plasmon_and_onset": "along c", "lowest_plasmon_eV": 12.62, "interband_onset_eV": null, "reflectance_percent": {"450 nm": 53, "550 nm": 57, "633 nm": 56, "650 nm": 56}, "permittivity_at_633_nm": {"ε1": 1.1, "ε2": 26}, "interband_ε2": {"0.5 eV": 53, "0.75 eV": 47, "1 eV": 44, "1.25 eV": 36, "1.5 eV": 31, "2 eV": 25, "3 eV": 13, "5 eV": 8.5}, "colour_CIELAB": {"L*": 80, "a*": -1, "b*": 3, "C*": 3}, "sunlight_absorbed_by_an_opaque_piece_percent": 42, "daylight_through_a_10_nm_film_percent": 20, "width_of_hyperbolic_range_eV": 0.0, "absorption_of_a_small_sphere_in_water_um2_per_um3": {"400 to 700 nm": 15, "700 to 1350 nm": 4.3}, "mean_interband_ε2_from_800_to_2500_nm": 41}, "structure": {"cell": {"a": 7.55, "c": 3.22}, "sites": [["Ti", "4g", 0.1664, 0.6664, 0], ["Au", "4h", 0.3697, 0.8697, 0.5], ["In", "2b", 0, 0, 0.5]], "relaxed_in": "r²SCAN", "starting_structure": "a calculated one from the Alexandria database"}, "ground_state": {"method": "r²SCAN", "program": "dft", "energy_above_hull_meV_per_atom": 41, "magnetic_order": "antiferromagnetic"}, "notes_on_the_results": {"notes": ["The free electrons' plasma energy is 2.59 eV (2.0 across c and 3.5 along c). The plasmon is given for light polarised along c, where the crystal conducts best. That polarisation's ε₁ first rises through zero at 0.49 eV, but with an ε₂ of 74 that is too damped to count as a plasmon. The lowest zero that is sharp, or has little loss, is the plasmon at 12.62 eV.", "Up to 8 eV, the mean ε₂ of the transitions between bands has local peaks of 52 at 0.5 eV and 13 at 4.1 eV. For light polarised along c, the ε₂ of the transitions between bands is already over 1 at 0.3 eV, the lowest energy that is looked at, so no onset is given. A clear window, in which it stays under 1 just above the plasmon, is looked for only where the plasmon lies under 5 eV.", "At 633 nm, by axis, ε is −0.43 + 29i across c and 4.1 + 19i along c. Depending on the polarisation, it reflects 60% across c and 50% along c, a contrast of 9 points by the unrounded values.", "The absorption of a small sphere of it in water has no strong, clear peak between 0.5 and 5 eV, but rises to 56 μm² per μm³ by 5 eV. The sphere's plasmon needs ε₁ near −3.5 and a small ε₂.", "From 3.31 eV to 4.20 eV, ε₁ is negative for one polarisation and positive for another, and that is the widest of several such stretches. But to count as hyperbolic it has to be larger in size than ε₂ in both, and no such range is 0.05 eV wide. Within that stretch it comes nearest at 3.92 eV, where ε is 2.9 + 14i across c and −2.4 + 12i along c."]}, "run_times": {"this_property": ["r²SCAN single point with independent-particle optics (10 atoms, 500 k-points, 152 bands, k·p interpolation between the k-points, spin-polarised): 1.7 min on 16 vCPUs (AMD EPYC)."]}}